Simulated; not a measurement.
{"formula": "MnC4N6", "space_group": "Pnnm", "property": "magnetic ground state among collinear orders", "method": {"name": "r²SCAN", "program": "dft", "known_error": "On insulators without a U in our tests, it told rightly whether a magnet has a net moment or is an antiferromagnet in 124 of 135, missed measured ordered moments by 0.4 μB on average, and gave an order to 9 of 22 that really have none. Its competing phases and elements may have used one too. Put on one zero, their energies agreed within 0.13 meV per atom in nine of ten, but about one magnetic run in fifty ended in another state."}, "notes": ["The moments are spins alone, and a site's is that within a sphere whose radius is about 0.4 of its atom's shortest bond."], "caution": "Some of these results are doubtful; see the notes after them.", "structure": {"cell": {"a": 6.195, "b": 7.284, "c": 7.545}, "sites": [["Mn", "2a", 0, 0, 0], ["C", "8h", 0.2459, 0.3488, 0.1503], ["N", "4g", 0.1812, 0.2807, 0], ["N", "8h", 0.2072, 0.899, 0.2084]], "relaxed_in": "r²SCAN", "starting_structure": "a measured one from the Crystallography Open Database"}, "values": {"magnetic_order": "antiferromagnetic", "kind_of_order_is_decided_in_this_method": true, "net_moment_μB_per_formula_unit": 0.0, "site_moments_μB": {"Mn": [4.17, -4.17]}, "list_of_orders": [{"order": "the ground state's order (spins opposed in all of the Mn–Mn pairs at 6.09 Å, none at 6.20 Å and none at 7.28 Å)", "energy_meV_per_magnetic_atom": -13.3}, {"order": "spins opposed in half of the Mn–Mn pairs at 6.09 Å, none at 6.20 Å and all at 7.28 Å", "energy_meV_per_magnetic_atom": -8.7}, {"order": "spins opposed in half of the Mn–Mn pairs at 6.09 Å, all at 6.20 Å and none at 7.28 Å", "energy_meV_per_magnetic_atom": -8.7}, {"order": "spins opposed in half of the Mn–Mn pairs at 6.09 Å, none at 6.20 Å and none at 7.28 Å", "energy_meV_per_magnetic_atom": -8.7}, {"order": "parallel spins", "energy_meV_per_magnetic_atom": 0}]}, "ground_state": {"method": "r²SCAN", "program": "dft", "energy_above_hull_meV_per_atom": 301}, "notes_on_the_results": {"notes": ["By their coarse meshes of k-points, the list's energies can be several meV off.", "Spins are opposed in all of the Mn–Mn pairs at 6.09 Å and in none at 6.20 Å. The spins form alternating (001) layers, 3.8 Å apart. With its spins parallel, the net moment is 5.00 μB per formula unit, which counts the spin outside the spheres too.", "This is the lowest state found from six collinear starts. The list's distances and energies, per Mn, are from rougher runs with fewer k-points, on the structure relaxed from parallel spins. With the full k-points, and relaxed only where that promised a gain, this state lies 13.3 meV per Mn below parallel spins. Relaxing this order promised next to no gain, so its structure is the one to which the parallel start relaxed. The list leaves out further states, from −6.7 up.", "Without a U, the gap in r²SCAN of a compound with moments on an open d shell can be several times too narrow."]}}